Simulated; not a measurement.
{"formula": "ZrSiO4", "space_group": "I4_1/amd", "property": "relaxed structure and ground state", "method": {"name": "PBE+D3", "program": "dft", "in_general": "The crystal is relaxed with density functional theory in a plane-wave PAW code, using PBE+D3, with spin. That is PBE, a GGA functional, with the D3(BJ) correction for dispersion forces. DFT starts from a learned potential's guess (PET-MAD or PET-OMat) where that lies near the starting structure, and from the starting structure too where the guess goes far. A few collinear magnetic orders are tried wherever a moment survives, and the relaxation keeps the starting symmetry unless such an order lowers it. All this is at 0 K, for perfectly ordered crystals, without zero-point energy, spin–orbit coupling or a Hubbard U."}, "structure": {"origin_choice": 2, "cell": {"a": 6.634, "c": 6.006}, "sites": [["Zr", "4a", 0, 0.75, 0.125], ["Si", "4b", 0, 0.25, 0.375], ["O", "16h", 0, 0.0655, 0.1951]], "relaxed_in": "PBE+D3", "starting_structure": "a measured one from the Crystallography Open Database", "before_relaxation": {"space_group": "I4_1/amd", "origin_choice": 2, "cell": {"a": 6.614, "c": 5.985}, "sites": [["Zr", "4a", 0, 0.75, 0.125], ["Si", "4b", 0, 0.25, 0.375], ["O", "16h", 0, 0.0658, 0.1954]]}}, "values": {"volume_Å3_per_atom": 11.02, "density_g_per_cm3": 4.61, "formation_energy_eV_per_atom": -3.186, "band_gap_eV": 4.68, "least_direct_gap_eV": 4.92, "magnetic_order": "none"}, "measured": ["Measured at an unlisted temperature: a = 6.604 Å and c = 5.978 Å (Kolesov et al., European Journal of Mineralogy, 2001; COD 9005518). The relaxed volume is 1.4% larger. In the measured cell, the relaxed fractional coordinates put every atom within 0.01 Å of its measured place.", "The calculation began from the structure of COD 9002555 (Finch et al., American Mineralogist 86, 681, 2001)."], "notes_on_the_results": {"notes": ["Relaxed ZrSiO₄: space group I4_1/amd, 12 atoms in the primitive cell, 11.02 Å³ per atom, 4.61 g/cm³", "Neighbours: Zr has 8 O (4 at 2.14 and 4 at 2.28 Å). Si has 4 O at 1.63 Å [SiO₄ tetrahedron, angles 97 to 116°]. O has 1 Si at 1.63 Å and 2 Zr at 2.14 and 2.28 Å. The shortest Zr–Si distance is 3.00 Å, Zr–Zr 3.64 Å and Si–Si 3.64 Å.", "Formation energy: −3.186 eV per atom, from hcp Zr (space group P6_3/mmc), Si (space group Fd-3m) and O₂ molecules.", "Magnetism: no moments survive from a start with parallel spins.", "Band gap (PBE+D3): 4.68 eV, indirect, from Γ to a point near k = (0.42, 0.39, 0.45). The least direct gap is 4.92 eV, at Γ. Here k is in the reciprocal axes of the conventional cell."]}, "run_times": {"this_calculation": ["PBE+D3 single point, 2 runs (12 atoms): 4 s (4×4×4 k-mesh, spin-polarised) and 6 s (7×7×7 k-mesh) on 4 vCPUs.", "PBE+D3 relaxation (12 atoms, 4×4×4 k-mesh, 6 steps): 6 s on 4 vCPUs (AMD EPYC).", "PBE+D3 single point with band energies, 3 runs (12 atoms, 4×4×4 k-mesh): from 2 s (bands at 31 k-points) to 3 s (bands at 60 k-points) on 4 vCPUs (AMD EPYC), summing to 7 s.", "s-dftd3, D3 dispersion energies at several volumes (12 atoms): 1 s on 4 vCPUs (Intel Xeon).", "Together these used 96 vCPU-seconds."]}}